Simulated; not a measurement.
{"formula": "Ag3Zn4F12", "space_group": "Im-3", "property": "plasma frequency and Fermi velocity", "method": {"name": "r²SCAN", "program": "The DFT code and BoltzTraP2 26.3.1", "known_error": "In our tests on 28 metals, its plasma frequencies missed the measured ones by 13% in the median and were mostly too high, most of all in the magnets Fe and FeSn, at 1.7 and 2.6 times the measured."}, "notes": ["BoltzTraP2 interpolated the bands from 148 irreducible k-points. The sums over the Fermi surface are at 300 K, without spin–orbit coupling. The plasma frequency is Drude's, unscreened. All electrons are taken to have one mean free path λ, which isn't calculated. Correlations that make electrons heavier are left out.", "These are the figures of the magnetic order that is given, and can change much with that order.", "The remaining notes are on the crystal's structure and ground state.", "Without a U, r²SCAN can turn an insulating oxide or halide with moments into a metal.", "r²SCAN can give a metal moments that are too large, or that the real one lacks, and can choose the wrong order."], "caution": "The crystal's structure or ground state is in some doubt; see the notes after the results.", "structure": {"cell": {"a": 7.877}, "sites": [["Ag", "6b", 0, 0.5, 0.5], ["Zn", "8c", 0.25, 0.25, 0.25], ["F", "24g", 0, 0.2091, 0.2969]], "relaxed_in": "r²SCAN", "starting_structure": "a calculated one from the Alexandria database"}, "values": {"plasma_frequency_eV": 0.39, "rms_fermi_velocity_1e5_m_per_s": 0.25, "resistivity_times_mean_free_path_1e-16_ohm_m2": 91.6, "spin_polarisation_of_current_percent": -100}, "ground_state": {"method": "r²SCAN", "program": "dft", "energy_above_hull_meV_per_atom": 21, "magnetic_order": "ferromagnetic", "kind_of_order_is_decided_in_this_method": false}, "notes_on_the_results": {"notes": ["The mean plasma frequency is 0.00 eV for the majority spin and 0.39 eV for the minority spin, which add in squares. In these sums the two spins have 0.00 and 1.16 states per eV and atom. With one relaxation time, the current's spin polarisation is 100%, in favour of the minority spin.", "The remaining notes are on the crystal's structure and ground state.", "The magnetic order is undecided, since the lowest states are too close to rank with confidence."]}, "run_times": {"this_property": ["r²SCAN single point with band energies, 5 runs (19 atoms, 8×8×8 k-mesh, spin-polarised): from 13 s (bands at 24 k-points) to 59 s (bands at 320 k-points) on 16 vCPUs (AMD EPYC), summing to 2.8 min.", "BoltzTraP2, band interpolation and Boltzmann transport, 3 runs (19 atoms, 6 bands): from 4 s (24 irreducible k-points) to 5 s (148 irreducible k-points) on 4 vCPUs (AMD EPYC), summing to 14 s.", "Together these used 45 vCPU-minutes."]}}